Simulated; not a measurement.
{"formula": "NaPtBr5", "space_group": "C2/c", "property": "Bader charges", "method": {"name": "r²SCAN+rVV10, with Bader's analysis of the density", "program": "our DFT code", "known_error": "In our tests on over 100 crystals, our DFT code's and VASP's mean charges of an element differed by 0.01 e in the median, and by about 0.3 e at most, in perchlorates, where our DFT code's match a calculation with all the electrons."}, "notes": ["Sites are numbered by element in the order of the structure's list, and are given only where an element's atoms differ by 0.05 e or more.", "A Bader charge is not an oxidation state: in a salt it's usually smaller, and in an alloy it also counts how the atoms share the space.", "Our own script averages the atoms' charges, and gives any maximum of the density on a bond between two like atoms of a non-metal or metalloid to those atoms.", "The values leave out spin–orbit coupling."], "caution": "The crystal's structure or ground state is in some doubt; see the notes after the results.", "structure": {"cell": {"a": 8.133, "b": 11.526, "c": 8.865, "beta": 111.14}, "sites": [["Na", "4e", 0, 0.3824, 0.25], ["Pt", "4a", 0, 0, 0], ["Br", "4e", 0, 0.0977, 0.25], ["Br", "8f", 0.1247, 0.1893, 0.6219], ["Br", "8f", 0.1969, 0.4242, 0.9439]], "relaxed_in": "r²SCAN+rVV10", "starting_structure": "a calculated one from the Alexandria database"}, "values": {"mean_charges_e": {"Na": 0.89, "Pt": 0.64, "Br": -0.31}, "charges_of_unlike_sites_e": {"Br1": -0.1, "Br2": -0.34, "Br3": -0.37}, "mean_basin_volumes_Å3": {"Na": 10.7, "Pt": 16.4, "Br": 33.3}}, "ground_state": {"method": "r²SCAN+rVV10", "program": "our DFT code", "energy_above_hull_meV_per_atom": 64, "magnetic_order": "none"}, "notes_on_the_results": {"notes": ["The remaining notes are on the crystal's structure and ground state.", "The crystal's relaxation moved far from the starting structure.", "The crystal's strongest bonds, judged by their lengths, formed layers before its relaxation, and now form a three-dimensional network.", "In r²SCAN+rVV10, a gap as narrow as this crystal's is often half the real one, or less."]}, "run_times": {"this_property": ["Our DFT code, r²SCAN+rVV10 single point with Bader charges (14 atoms, 96 k-points): 20 s on 16 vCPUs (Intel Xeon)."]}}